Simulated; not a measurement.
{"material": "amorphous Al₃₈Zr₃₆Hf₂₆ oxynitride with 27% N", "family": "amorphous high-κ oxides", "design": {"base": "Al", "second": "Hf", "second_percent": 26, "third": "Zr", "third_percent": 36, "fourth": null, "fourth_percent": 0, "nitrogen": 27}, "nominal_atomic_percent": {"Al": 14.65, "Hf": 10.02, "N": 16.59, "O": 44.87, "Zr": 13.87}, "method": "One cell of this glass, which learned potentials quenched from the melt and DFT then relaxed. One cell's values scatter about the glass's. Springs kept the hot anions from pairing. So fast a quench leaves more disorder than a real glass has, and the composition may really crystallise or unmix. VASP then calculated the cells in r²SCAN+rVV10 at one k-point, without spin. A cell counts as relaxed if no force is over 0.15 eV/Å. A learned potential proposes how the ions follow a strain or a field, and directions in which it slides are pinned. That can leave one cell's modulus a fifth too high. The moduli are Voigt's averages, an upper bound. Neighbours are counted within 1.32 times the cation's usual distance to its three nearest anions, and their means are over the cations. The mean bond length averages each kind of bond's median. The formation energy is from the elements' crystals and molecules, whose runs had their own cutoff and k-meshes, with no correction. The electrons' responses are plain r²SCAN's. The spectrum is of independent electrons on a finer mesh, with the empty bands raised by HSE06's shift. Tauc's line is fitted where α is 30,000 to 200,000 per cm, and no gap is given where it ends well below the cells' lowest transitions. The index is at 633 nm, from ε∞ in a finite field, with that spectrum's dispersion.", "check_against_measurements": {"summary": "Against measurements on dense films and bulk glasses of oxides and oxynitrides, this method's mean error, and its root-mean-square error in a change, were: density 1% low and 5% (45 cases); Young's modulus 18% low and 21% (29 cases); index 1% high and 3% (34 cases); dielectric constant κ 3% low and 37% (76 cases); Tauc gap 13% low and 23% (31 cases, and 1 with no value). Over amorphous materials of all sorts, they were 1% high and 2% for 50 bond lengths, and 1% high and 13% for 53 coordination numbers. No formation energy or thermal conductivity was compared.", "properties": {"density": {"bar": "met", "least_change_taken_as_resolved": "12%"}, "Young's modulus": {"bar": "missed, with an error in a change of 21% (23% among films), against a bar of 11% and 64% for predicting no change", "least_change_taken_as_resolved": "26%"}, "refractive index": {"bar": "missed, with an error in a change of 4.1% among films, against a bar of 3.5% and 19% for predicting no change", "least_change_taken_as_resolved": "7%"}, "dielectric constant κ": {"bar": "missed, with an error in a change of 37% (45% among films), against a bar of 15% and 90% for predicting no change", "least_change_taken_as_resolved": "57%"}, "Tauc gap": {"bar": "missed, with an error in a change of 23%, against a bar of 9% and 39% for predicting no change", "least_change_taken_as_resolved": "26%"}, "mean bond length": {"bar": "missed, with an error in a change of 2.7% among films, against a bar of 2% and 22% for predicting no change", "least_change_taken_as_resolved": "4%"}, "mean coordination number": {"bar": "missed, with an error in a change of 13% (15% among films), against a bar of 10% and 69% for predicting no change", "least_change_taken_as_resolved": "17%"}}}, "known_limit": "In the comparison with measurements, five of nine films with much La or Zr had a calculated κ of 1.6 to 1.8 times the measured one, though two of LaLuO₃ had a third too little. So a rise in κ that comes from adding either may not be real.", "atoms_in_the_cell": {"Al": 14, "Hf": 10, "N": 16, "O": 45, "Zr": 14}, "density_g_per_cm3": 6.043, "youngs_modulus_gpa": 161.83, "mean_coordination": 5.553, "mean_bond_length_angstrom": 2.056, "formation_energy_ev_per_atom": -2.967, "bulk_modulus_gpa": 144.109, "shear_modulus_gpa": 61.633, "failures": [], "structure_from_the_learned_potential": {"cubic_cell_side_angstrom": 10.663, "positions_angstrom": {"Al": [[9.287, 1.612, 2.652], [4.507, 1.047, 2.195], [4.461, 6.701, 3.751], [5.671, 6.563, 0.789], [1.277, 10.191, 2.375], [2.762, 7.739, 1.206], [0.372, 4.808, 2.664], [0.131, 6.32, 10.596], [7.369, 6.359, 3.126], [10.034, 7.968, 2.218], [4.112, 6.789, 6.745], [0.314, 0.901, 6.337], [2.216, 4.387, 5.497], [4.9, 3.395, 4.372]], "Hf": [[1.873, 5.042, 8.511], [1.221, 7.257, 4.467], [2.729, 1.945, 8.683], [8.398, 10.604, 7.741], [6.809, 1.044, 4.351], [7.891, 6.058, 6.194], [8.072, 7.779, 9.574], [8.356, 4.444, 0.459], [5.465, 1.321, 7.344], [9.853, 3.389, 5.073]], "N": [[10.123, 7.373, 5.519], [1.929, 3.536, 9.91], [4.295, 8.337, 7.889], [8.582, 2.482, 1.156], [6.839, 9.31, 8.383], [0.202, 9.093, 3.396], [7.249, 10.56, 5.991], [8.189, 10.65, 3.006], [3.002, 7.655, 3.067], [0.331, 1.055, 1.843], [4.1, 0.316, 8.81], [7.208, 1.534, 8.388], [2.83, 0.338, 3.09], [2.08, 8.799, 5.7], [3.706, 5.634, 8.152], [10.038, 9.996, 6.452]], "O": [[9.315, 4.557, 6.597], [8.351, 7.842, 2.721], [3.153, 3.153, 4.652], [1.713, 3.734, 7.052], [10.351, 3.215, 3.03], [4.39, 7.917, 0.458], [10.173, 8.048, 0.465], [9.315, 0.74, 9.961], [2.024, 4.223, 2.472], [5.459, 2.2, 3.178], [4.694, 7.788, 5.149], [6.976, 3.567, 9.928], [8.642, 7.165, 7.708], [1.262, 1.003, 9.826], [4.507, 2.912, 8.198], [8.406, 2.276, 4.216], [5.055, 5.08, 3.974], [0.623, 1.834, 4.88], [8.996, 6.11, 10.178], [5.797, 0.502, 0.938], [0.207, 6.532, 2.724], [1.861, 0.966, 7.171], [9.645, 3.572, 9.466], [8.123, 5.312, 4.299], [5.414, 10.249, 3.404], [1.354, 9.117, 8.658], [5.766, 2.436, 5.656], [0.525, 6.487, 8.783], [5.951, 6.564, 6.902], [1.806, 9.258, 0.915], [5.827, 7.281, 2.632], [0.715, 4.821, 4.613], [3.434, 2.328, 1.468], [7.034, 8.844, 0.324], [7.452, 7.911, 5.185], [2.799, 6.065, 5.596], [6.958, 4.468, 7.364], [9.608, 1.971, 6.846], [7.139, 5.559, 1.556], [4.506, 10.4, 6.048], [4.753, 5.092, 0.301], [1.946, 6.307, 0.425], [6.348, 6.635, 9.743], [10.457, 4.714, 0.933], [9.489, 9.154, 8.916]], "Zr": [[8.419, 3.257, 7.982], [0.015, 2.355, 0.092], [6.83, 9.362, 2.223], [5.497, 4.986, 8.712], [0.318, 9.885, 10.171], [6.049, 8.817, 6.466], [1.82, 2.206, 3.173], [3.065, 4.22, 0.792], [5.111, 9.2, 9.533], [2.864, 9.717, 7.381], [10.554, 8.046, 7.377], [7.333, 1.498, 10.554], [9.155, 9.142, 4.75], [3.517, 9.436, 4.334]]}}, "structure_relaxed_by_dft": {"cubic_cell_side_angstrom": 10.64, "positions_angstrom": {"Al": [[9.186, 1.525, 2.616], [4.549, 0.908, 2.183], [4.46, 6.693, 3.713], [5.786, 6.71, 0.731], [1.262, 10.189, 2.369], [2.718, 7.725, 1.138], [0.612, 4.832, 2.476], [0.056, 6.39, 10.458], [7.388, 6.479, 3.214], [10.06, 7.958, 2.176], [4.065, 6.793, 6.748], [0.235, 0.966, 6.378], [2.139, 4.382, 5.698], [4.818, 3.356, 4.429]], "Hf": [[2.003, 5.2, 8.8], [1.215, 7.181, 4.451], [2.632, 2.059, 8.654], [8.401, 10.582, 7.704], [6.757, 1.016, 4.371], [7.896, 6.042, 6.213], [8.078, 7.797, 9.537], [8.309, 4.471, 0.459], [5.397, 1.337, 7.397], [9.589, 3.772, 4.712]], "N": [[10.063, 7.302, 5.46], [2.056, 3.562, 10.069], [4.27, 8.357, 7.847], [8.516, 2.539, 1.206], [6.795, 9.301, 8.423], [0.221, 9.064, 3.386], [7.285, 10.407, 5.914], [8.138, 10.612, 3.031], [2.978, 7.617, 3.03], [0.295, 1.05, 1.906], [4.026, 0.359, 8.767], [7.148, 1.527, 8.377], [2.791, 0.404, 3.108], [2.036, 8.76, 5.705], [3.766, 5.687, 8.188], [10.036, 9.966, 6.337]], "O": [[9.351, 4.453, 6.546], [8.404, 7.874, 2.715], [3.076, 3.147, 4.809], [1.798, 3.785, 7.333], [10.393, 3.309, 2.844], [4.342, 7.927, 0.423], [10.029, 8.043, 0.409], [9.012, 0.42, 10.175], [2.148, 3.926, 2.337], [5.327, 2.182, 3.184], [4.625, 7.754, 5.15], [7.011, 3.628, 9.836], [8.572, 7.25, 7.603], [1.056, 1.156, 9.759], [4.487, 2.943, 8.219], [8.378, 2.263, 4.177], [4.972, 5.043, 3.992], [0.391, 2.051, 4.994], [8.969, 6.04, 9.973], [5.926, 0.255, 0.944], [0.283, 6.517, 2.649], [1.841, 1.019, 7.1], [9.646, 3.394, 9.532], [8.215, 5.246, 4.231], [5.358, 10.228, 3.381], [1.348, 9.179, 8.645], [5.745, 2.409, 5.658], [0.498, 6.516, 8.654], [5.941, 6.543, 6.873], [1.74, 9.261, 0.902], [5.812, 7.3, 2.663], [0.826, 4.84, 4.508], [3.882, 1.967, 0.929], [6.878, 8.42, 0.426], [7.345, 7.699, 4.982], [2.702, 6.068, 5.715], [6.989, 4.441, 7.257], [9.564, 1.706, 7.277], [7.242, 5.68, 1.596], [4.51, 10.376, 6.008], [4.851, 5.171, 0.374], [1.858, 6.424, 0.233], [6.399, 6.566, 9.618], [10.49, 4.791, 0.826], [9.513, 9.135, 8.804]], "Zr": [[8.428, 3.217, 8.006], [0.153, 2.587, 0.321], [6.789, 9.323, 2.209], [5.57, 4.986, 8.644], [0.256, 9.955, 10.152], [6.031, 8.74, 6.472], [1.673, 2.179, 3.447], [3.484, 3.846, 0.84], [5.044, 9.222, 9.515], [2.828, 9.758, 7.37], [10.593, 8.078, 7.285], [7.342, 1.456, 10.546], [9.114, 9.095, 4.693], [3.454, 9.399, 4.346]]}}, "run_times": ["melt and quench on the learned potential PET-MAD-S 1.6 (with VASP's single points, to correct its pressure), 6 runs (99 to 101 atoms): 7,672 to 8,318 s each on 4 vCPUs (AMD EPYC).", "r²SCAN+rVV10 relaxation in VASP, 6 runs (99 to 101 atoms): 303 to 1,517 s each on 16 vCPUs (AMD EPYC, Intel Xeon).", "r²SCAN response to a field in VASP, 4 runs (99 to 101 atoms): 840 to 1,816 s each on 16 vCPUs (AMD EPYC, Intel Xeon).", "r²SCAN+rVV10 force constants in VASP, 4 runs (99 to 101 atoms): 629 to 792 s each on 16 vCPUs (AMD EPYC).", "r²SCAN+rVV10 elastic constants in VASP, 6 runs (99 to 101 atoms): 721 to 1,749 s each on 16 vCPUs (AMD EPYC).", "HSE06 levels in VASP, 4 runs (99 to 101 atoms): 220 to 236 s each on 16 vCPUs (AMD EPYC).", "r²SCAN optical spectrum in VASP, 4 runs (99 to 101 atoms): 484 to 923 s each on 16 vCPUs (AMD EPYC, Intel Xeon)."]}